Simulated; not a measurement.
{"material": "amorphous SiO₂/largely crystalline HfO₂ with an oxide layer of 75% Po and 25% Ra", "family": "dipole layers between amorphous silica and largely crystalline hafnia", "design": {"dopant": "Ra", "codopant": "Po", "share": 75}, "added_cations_1e14_per_cm2": {"Po": 5.44, "Ra": 1.81}, "method": "Learned potentials made this structure. NEP89 quenched the two films, and PET-MAD relaxed them, and then, with every mass set to 25 u, melted the middle of the stack at 5000 K, held it at 3200 K for 4.5 ps, cooled it to 1400 K in 9 ps and then to 100 K, and relaxed it. r²SCAN at 500 eV (PAW, Γ point, dipole correction) then relaxed it for up to 12 steps, towards 0.12 eV/Å. Atoms tagged 0 stayed where the potentials put them, and those tagged 2 moved as one body. The undoped stacks' and crystalline oxides' values were calculated beforehand in the DFT code, with the same PAW files. A threshold shift is the vacuum step of a blank, which is the same stack with a layer of HfO₂, less this stack's.", "check_against_measurements": "This method missed its check: for six elements, differences between mean shifts were 0.32 V off, where 0.25 was allowed and predicting no change gives 0.44. That supports a large change's direction, and not its size. The other quantities are unchecked. No measured shift was compared for Po. No measured shift was compared for Ra.", "limits": "There is no silicon channel, gate metal or fixed charge, and the layer was put at the interface by hand. The potentials have no explicit long-range electrostatics. PET-MAD's energies favour large dipoles more than r²SCAN's do, so it probably exaggerates differences between layers. The slab's free faces can set its gap. The melt's height is fixed by an assumed volume for each oxide, which the added thickness mostly repeats.", "note": "This is one small glass. Its step scatters from glass to glass by 0.6 to 1.2 V, depending on the layer, so only the mean of many is a prediction. A state's shares are as the DFT code divides it among the atoms, and another division would give other shares.", "zero_of_the_shifts": "The blank only adds HfO₂ to HfO₂, which should shift nothing, yet its vacuum step lies 0.26 ± 0.05 V from that of the stack with no layer, for an unknown cause. So the zero of these shifts is unsure by about that much, and those from the blank were mostly more negative than the measured ones.", "threshold_shift_of_all_cells_V": {"mean": -1.266, "standard_error": 0.074, "cells": 126, "mean_from_the_stack_with_no_layer": -0.997}, "r2SCAN": {"vacuum_step_hafnia_less_silica_eV": -0.248, "slab_gap_eV": 3.003, "highest_filled_state_shares": {"O": 0.95, "Si": 0.0, "Hf": 0.05, "Po": 0.0, "Ra": 0.0}, "lowest_empty_state_shares": {"O": 0.45, "Si": 0.02, "Hf": 0.0, "Po": 0.53, "Ra": 0.0}, "threshold_shift_V": -0.667, "largest_force_left_eV_per_angstrom": 0.309, "dopants": {"Po": {"effective_coordination_number": 3.71, "oxygen_bond_angstrom": 2.064, "share_of_its_oxygens_on_Si": 0.52, "share_of_its_oxygens_on_Hf": 0.33}, "Ra": {"effective_coordination_number": 7.52, "oxygen_bond_angstrom": 2.92, "share_of_its_oxygens_on_Si": 0.11, "share_of_its_oxygens_on_Hf": 0.83}}, "Si_O_Si_bridges": 40, "oxygens_on_one_Si": 16, "O_O_bonds": 0}, "structure_from_the_learned_potentials": {"cell_angstrom": [10.5, 10.5, 30.0], "elements": "O O O O O O O O O O Si O O Si O Si O Si Si Si O O Si O Si Si O O O O O O O O O Si Si Si Si O O O O Si Si Si Si O O O O O O Si O Si Si Si O Si Si O O O Si O O O O O O O O O Hf O O Hf O O O O Hf Hf O Hf Hf O O O O O O O Hf Hf Hf O O O Hf O O O O Hf O O O O O Hf Hf O O O O Hf O O O Hf Hf O O Hf Hf O O O Hf O Hf O O Hf Hf O Hf O Hf O O O Po O O O Po O Po O O O Ra O O Po O O Ra O O Po O Po", "tags": "1111110101100110011011001100011111101000000011001010110101000101010000002122121222221111211211111221122111122212122222112121221122222111112122111111111111111111111111", "positions_angstrom": [[2.691, 4.304, 10.851], [4.413, 6.098, 10.631], [6.118, 10.14, 14.586], [3.171, 1.698, 10.863], [9.056, 0.09, 10.806], [10.019, 4.768, 10.962], [4.453, 9.65, 6.84], [7.208, 0.918, 12.52], [8.537, 1.467, 6.392], [8.474, 6.919, 10.766], [3.425, 5.436, 11.718], [7.376, 3.233, 5.079], [0.946, 4.693, 7.081], [6.089, 0.957, 13.677], [5.409, 0.163, 10.608], [6.876, 3.673, 9.002], [5.668, 2.308, 6.604], [8.766, 1.028, 12.124], [4.104, 0.555, 11.501], [7.638, 4.477, 6.12], [7.524, 4.651, 10.084], [6.968, 2.109, 9.504], [7.037, 1.801, 5.864], [3.736, 7.984, 8.9], [2.069, 2.852, 10.539], [10.22, 10.304, 9.698], [4.227, 7.091, 6.493], [0.634, 2.072, 6.672], [2.06, 8.692, 6.974], [6.504, 6.442, 12.619], [4.253, 4.712, 12.939], [0.899, 2.618, 11.61], [3.565, 1.212, 17.017], [1.129, 10.361, 10.487], [0.041, 4.361, 13.546], [10.15, 5.696, 7.104], [7.232, 7.534, 11.638], [1.544, 3.213, 7.41], [5.978, 0.838, 9.251], [6.539, 0.26, 5.487], [0.088, 8.867, 8.806], [5.784, 6.479, 8.469], [7.687, 3.846, 7.618], [4.573, 2.698, 7.73], [4.63, 0.116, 17.478], [5.026, 7.197, 9.676], [0.469, 8.68, 7.224], [9.09, 5.178, 5.979], [6.089, 8.033, 10.546], [5.279, 3.87, 8.644], [2.486, 6.636, 12.266], [10.352, 9.984, 6.448], [4.637, 1.106, 12.936], [7.692, 0.114, 17.535], [9.738, 0.863, 8.579], [10.251, 3.663, 12.174], [5.798, 6.813, 6.862], [8.924, 5.528, 10.088], [4.536, 1.378, 8.686], [9.944, 0.983, 6.978], [3.575, 8.362, 7.31], [0.674, 8.601, 12.588], [6.461, 5.6, 6.033], [8.953, 2.644, 12.039], [6.073, 9.755, 6.704], [6.358, 2.291, 14.583], [9.519, 5.755, 8.598], [6.605, 8.215, 6.552], [3.15, 3.108, 7.069], [6.627, 10.364, 8.119], [1.504, 2.949, 8.998], [10.481, 7.232, 6.707], [4.57, 1.361, 23.104], [6.173, 0.747, 17.284], [1.068, 8.082, 24.493], [1.065, 9.336, 22.91], [5.618, 3.58, 17.487], [6.316, 5.498, 23.393], [4.009, 6.438, 15.338], [1.07, 6.611, 23.106], [6.316, 4.123, 24.863], [8.064, 9.338, 22.91], [9.817, 5.5, 23.393], [4.569, 2.831, 24.495], [9.953, 2.854, 21.054], [9.51, 1.668, 19.44], [4.414, 5.261, 17.017], [7.712, 7.656, 19.976], [8.067, 6.614, 23.103], [4.871, 7.555, 20.25], [0.742, 0.554, 19.124], [1.071, 4.085, 22.913], [6.294, 10.225, 21.244], [2.493, 8.432, 20.206], [1.022, 4.146, 20.593], [1.067, 9.81, 20.638], [4.381, 9.414, 20.758], [2.819, 1.683, 24.921], [2.817, 4.124, 24.872], [0.047, 3.27, 18.683], [8.237, 4.083, 20.834], [9.813, 1.684, 24.92], [2.819, 6.935, 24.921], [6.468, 5.115, 21.231], [1.027, 5.806, 19.352], [9.674, 6.657, 19.391], [6.209, 4.89, 15.258], [6.317, 9.375, 24.869], [8.068, 1.366, 23.095], [4.568, 6.613, 23.102], [2.848, 0.203, 21.314], [9.815, 0.248, 23.394], [6.261, 6.271, 19.546], [6.316, 6.932, 24.92], [9.817, 6.934, 24.919], [4.574, 9.337, 22.908], [4.565, 4.086, 22.912], [2.817, 0.249, 23.393], [10.116, 8.398, 20.283], [2.715, 4.062, 16.753], [1.066, 1.361, 23.11], [2.987, 6.536, 19.636], [4.569, 8.082, 24.493], [8.167, 10.422, 19.079], [2.818, 9.375, 24.862], [8.067, 2.832, 24.489], [7.947, 6.042, 16.568], [4.553, 10.407, 19.074], [8.068, 4.09, 22.907], [6.322, 1.681, 24.918], [8.067, 8.083, 24.494], [9.816, 4.126, 24.865], [6.32, 0.246, 23.393], [9.592, 6.752, 17.422], [9.812, 5.426, 21.202], [7.033, 2.846, 16.432], [8.139, 9.379, 20.797], [2.462, 2.998, 19.513], [1.067, 2.834, 24.498], [9.66, 0.456, 13.364], [2.818, 5.496, 23.398], [9.812, 9.376, 24.866], [9.701, 0.213, 21.246], [2.666, 5.235, 21.253], [4.434, 8.35, 14.88], [8.102, 5.264, 19.14], [8.517, 1.493, 17.203], [3.061, 6.599, 17.705], [1.092, 10.13, 13.891], [8.275, 7.078, 14.91], [8.32, 9.098, 14.616], [7.65, 2.504, 19.85], [3.328, 9.634, 11.895], [6.195, 6.445, 17.49], [1.086, 6.042, 15.302], [7.753, 8.718, 12.54], [2.468, 8.709, 14.765], [1.84, 2.445, 17.664], [8.464, 4.182, 16.347], [7.885, 9.235, 16.765], [4.923, 2.746, 20.318], [10.467, 9.109, 15.177], [4.545, 5.192, 19.171], [6.267, 4.522, 13.297], [4.499, 9.16, 16.762], [1.917, 8.405, 11.001]]}, "structure_after_r2SCAN": {"cell_angstrom": [10.5, 10.5, 30.0], "elements": "O O O O O O O O O O Si O O Si O Si O Si Si Si O O Si O Si Si O O O O O O O O O Si Si Si Si O O O O Si Si Si Si O O O O O O Si O Si Si Si O Si Si O O O Si O O O O O O O O O Hf O O Hf O O O O Hf Hf O Hf Hf O O O O O O O Hf Hf Hf O O O Hf O O O O Hf O O O O O Hf Hf O O O O Hf O O O Hf Hf O O Hf Hf O O O Hf O Hf O O Hf Hf O Hf O Hf O O O Po O O O Po O Po O O O Ra O O Po O O Ra O O Po O Po", "tags": "1111110101100110011011001100011111101000000011001010110101000101010000002122121222221111211211111221122111122212122222112121221122222111112122111111111111111111111111", "positions_angstrom": [[2.525, 4.346, 10.888], [4.371, 6.006, 10.542], [5.927, 9.941, 14.462], [3.145, 1.742, 10.844], [9.032, 0.004, 10.809], [9.956, 4.726, 10.971], [4.453, 9.65, 6.84], [7.15, 0.778, 12.541], [8.537, 1.467, 6.392], [8.47, 6.939, 10.726], [3.38, 5.441, 11.685], [7.376, 3.233, 5.079], [0.946, 4.693, 7.081], [5.986, 0.838, 13.657], [5.387, 0.172, 10.596], [6.876, 3.673, 9.002], [5.668, 2.308, 6.604], [8.708, 0.926, 12.139], [4.062, 0.575, 11.468], [7.638, 4.477, 6.12], [7.501, 4.663, 10.078], [6.968, 2.109, 9.502], [7.037, 1.801, 5.864], [3.736, 7.984, 8.9], [1.999, 2.861, 10.56], [10.214, 10.299, 9.699], [4.227, 7.091, 6.493], [0.634, 2.072, 6.672], [2.06, 8.692, 6.974], [6.534, 6.265, 12.52], [4.227, 4.644, 12.837], [0.816, 2.584, 11.607], [2.921, 1.034, 17.002], [1.127, 10.394, 10.455], [-0.218, 4.234, 13.573], [10.15, 5.696, 7.104], [7.216, 7.465, 11.644], [1.544, 3.213, 7.41], [5.978, 0.838, 9.251], [6.539, 0.26, 5.487], [0.088, 8.867, 8.806], [5.784, 6.479, 8.469], [7.687, 3.846, 7.618], [4.573, 2.698, 7.73], [4.069, 0.071, 17.537], [4.999, 7.167, 9.678], [0.469, 8.68, 7.224], [9.09, 5.178, 5.979], [6.037, 7.986, 10.598], [5.279, 3.87, 8.644], [2.548, 6.707, 12.233], [10.352, 9.984, 6.448], [4.577, 1.132, 12.897], [7.12, 0.077, 17.554], [9.738, 0.863, 8.579], [10.118, 3.578, 12.16], [5.798, 6.813, 6.862], [8.905, 5.528, 10.084], [4.536, 1.378, 8.686], [9.944, 0.983, 6.978], [3.575, 8.362, 7.31], [0.62, 8.674, 12.602], [6.461, 5.6, 6.033], [8.844, 2.542, 11.961], [6.073, 9.755, 6.704], [6.271, 2.142, 14.587], [9.519, 5.755, 8.598], [6.605, 8.215, 6.552], [3.15, 3.108, 7.069], [6.627, 10.364, 8.119], [1.504, 2.949, 8.998], [10.481, 7.232, 6.707], [3.933, 1.334, 23.137], [5.609, 0.688, 17.255], [0.431, 8.055, 24.527], [0.428, 9.309, 22.944], [5.063, 3.525, 17.372], [5.68, 5.47, 23.426], [3.524, 6.203, 15.419], [0.433, 6.583, 23.139], [5.679, 4.096, 24.897], [7.427, 9.311, 22.944], [9.18, 5.472, 23.427], [3.933, 2.803, 24.528], [9.317, 2.852, 21.083], [8.881, 1.636, 19.496], [3.747, 5.112, 17.14], [7.077, 7.648, 20.013], [7.43, 6.586, 23.137], [4.236, 7.56, 20.234], [0.114, 0.503, 19.151], [0.434, 4.057, 22.947], [5.659, 10.225, 21.291], [1.864, 8.428, 20.206], [0.412, 4.122, 20.629], [0.445, 9.79, 20.683], [3.759, 9.412, 20.793], [2.182, 1.656, 24.954], [2.18, 4.096, 24.905], [-0.556, 3.187, 18.693], [7.605, 4.085, 20.853], [9.176, 1.657, 24.954], [2.183, 6.907, 24.955], [5.85, 5.112, 21.241], [0.398, 5.777, 19.41], [9.064, 6.666, 19.467], [6.02, 4.832, 15.109], [5.68, 9.347, 24.902], [7.431, 1.339, 23.128], [3.931, 6.585, 23.135], [2.222, 0.185, 21.346], [9.178, 0.221, 23.428], [5.628, 6.267, 19.566], [5.679, 6.904, 24.954], [9.181, 6.907, 24.953], [3.937, 9.31, 22.942], [3.928, 4.058, 22.946], [2.18, 0.221, 23.427], [9.475, 8.393, 20.373], [2.087, 3.939, 16.84], [0.43, 1.334, 23.144], [2.362, 6.522, 19.671], [3.932, 8.055, 24.526], [7.51, 10.395, 19.12], [2.181, 9.348, 24.896], [7.431, 2.805, 24.523], [7.409, 5.985, 16.699], [3.984, 10.469, 19.141], [7.431, 4.063, 22.941], [5.685, 1.654, 24.951], [7.43, 8.055, 24.528], [9.179, 4.098, 24.898], [5.683, 0.218, 23.426], [9.015, 6.818, 17.506], [9.178, 5.408, 21.237], [6.614, 2.834, 16.465], [7.503, 9.366, 20.844], [1.835, 2.921, 19.58], [0.431, 2.806, 24.531], [9.584, 0.423, 13.407], [2.182, 5.468, 23.431], [9.176, 9.348, 24.899], [9.062, 0.214, 21.277], [2.041, 5.209, 21.282], [4.234, 8.066, 15.192], [7.492, 5.28, 19.134], [8.0, 1.422, 17.239], [2.397, 6.551, 17.737], [0.919, 10.028, 14.098], [7.706, 7.101, 15.034], [8.025, 9.042, 14.693], [7.038, 2.521, 19.832], [3.322, 9.647, 11.834], [5.58, 6.389, 17.485], [0.614, 6.023, 15.452], [7.748, 8.586, 12.621], [2.43, 8.647, 14.665], [1.208, 2.319, 17.75], [8.045, 4.156, 16.522], [7.379, 9.226, 16.763], [4.27, 2.692, 20.469], [10.271, 8.911, 15.23], [3.928, 5.149, 19.215], [6.186, 4.416, 13.219], [4.062, 9.045, 16.951], [1.879, 8.456, 11.068]]}, "run_times": ["melt and quench of 2 cells with the learned potential PET-MAD, 64 runs (166 atoms): 2,063 to 6,003 s each on 4 vCPUs (AMD EPYC, Intel Xeon).", "r²SCAN relaxation, 128 runs (166 atoms): 557 to 3,109 s each on 16 vCPUs (AMD EPYC, Intel Xeon).", "HSE06 single point, 4 runs (166 atoms): 847 to 1,569 s each on 16 vCPUs (AMD EPYC, Intel Xeon)."]}